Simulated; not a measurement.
{"formula": "RbHg2InTe4", "space_group": "I222", "property": "spin–orbit splittings at the band edges", "method": {"name": "r²SCAN with spin–orbit coupling", "program": "dft", "known_error": "In our tests on 11 semiconductors with no atom heavier than tellurium, r²SCAN's split-off energies were typically 5% under the measured ones (in Carrier and Wei, arXiv:cond-mat/0403409), while its gaps are usually too narrow, and its spin splittings have had only one test against measurement (Sakano et al., arXiv:1205.3005)."}, "notes": ["The bands, and so the gap, were made self-consistent with spin–orbit coupling, with no atom moved.", "Coordinates of k are in the reciprocal axes of the conventional cell.", "The remaining notes are on the crystal's structure and ground state.", "The gap in r²SCAN+rVV10 is typically 20 to 30% too narrow, by our tests.", "With spin–orbit coupling a gap in r²SCAN+rVV10 is usually too narrow, so it needn't be nearer the real one than the gap without."], "structure": {"cell": {"a": 7.387, "b": 8.842, "c": 9.214}, "sites": [["Rb", "2a", 0, 0, 0], ["Hg", "4j", 0, 0.5, 0.1746], ["In", "2c", 0, 0, 0.5], ["Te", "8k", 0.2191, 0.1884, 0.3287]], "relaxed_in": "r²SCAN+rVV10", "starting_structure": "a calculated one from the Alexandria database"}, "values": {"r²SCAN_gap_without_the_coupling_eV": 1.51, "r²SCAN_gap_with_the_coupling_eV": 1.4, "valence_top_at": "near k = (0, 0.02, 0.02)", "conduction_bottom_at": "Γ", "valence_spin_splitting_meV": 8, "valence_spin_splitting_coefficient_α_eV_Å": 0.24, "conduction_spin_splitting_meV": 0, "conduction_spin_splitting_coefficient_α_eV_Å": 0.09}, "ground_state": {"method": "r²SCAN+rVV10", "program": "dft", "energy_above_hull_meV_per_atom": 24, "magnetic_order": "none"}, "notes_on_the_results": {"notes": ["Without the coupling, neither edge is a threefold level that lies clear of the other bands, so no split-off energy is given.", "Spins at the valence edge: the band's two branches lie 7.9 meV apart. The edge lies 0.020 Å⁻¹ from Γ, where time reversal makes them meet, and 2.1 meV higher than the band there. Near Γ they part by 2αk, with a linear coefficient α of 0.24 eV Å along [0 0 1] and 0.14 across it. The spins point towards the point or away from it, in a radial pattern, one way where k lies along [0 1 0] and the other way where it lies across that. Their component along any one axis makes up at most 78% of their squared length, with each direction of k weighted by its splitting squared. But the spin–orbit field that splits the branches keeps less to one axis than the spins do, since they follow it more fully along some axes than along others. The field's share, which is the largest α² over the sum of α² along α's three principal axes, is 63%, and counts as the overall share. Rashba's pattern makes up 0% of the spins' squared length, with the same weights.", "Spins at the conduction edge: the band's two branches lie within 1 meV of each other. Near Γ they part by 2αk, with a linear coefficient α of 0.09 eV Å along [0 0 1] and under 0.05 across it. The spins point towards the point or away from it, in a radial pattern. Their component along any one axis makes up at most 87% of their squared length, with each direction of k weighted by its splitting squared. Rashba's pattern makes up 0% of the spins' squared length, with the same weights."]}, "run_times": {"this_property": ["r²SCAN single point, 2 runs (8 atoms): 12 s (3×3×3 k-mesh) and 29 s (5×5×5 k-mesh) on 4 vCPUs (Intel Xeon).", "r²SCAN single point with band energies, 2 runs (8 atoms, 3×3×3 k-mesh): 15 s (bands at 8 k-points) and 36 s (bands at 55 k-points) on 4 vCPUs (Intel Xeon).", "r²SCAN+SOC single point with band energies (8 atoms, 3×3×3 k-mesh, with a search for the band edges over many further k-points): 60 s on 16 vCPUs (Intel Xeon).", "Together these used 22 vCPU-minutes."]}}